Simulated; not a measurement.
{"material": "amorphous Hf₇₆Zr₁₇Y₇ oxynitride with 47% N", "family": "amorphous high-κ oxides", "design": {"base": "Hf", "second": "Zr", "second_percent": 17, "third": "Y", "third_percent": 7, "fourth": null, "fourth_percent": 0, "nitrogen": 47}, "nominal_atomic_percent": {"Hf": 29.33, "N": 28.86, "O": 32.55, "Y": 2.7, "Zr": 6.56}, "method": "The learned potential PET-MAD-S 1.6 cooled 6 melts of about 99 atoms (starting temperature 4400 to 4500 K) at 96 to 99 K/ps, with its pressure corrected to DFT's, to 45% of their starting temperature, and then to 300 K in a few ps. r²SCAN+rVV10 then relaxed each glass's atoms and volume at 0 K. Springs kept the hot anions from pairing. So fast a quench leaves more disorder than a real glass has, and the composition may really crystallise or unmix. VASP then calculated the cells in r²SCAN+rVV10 at one k-point, without spin. A learned potential proposes how the ions follow a strain or a field, and directions in which it slides are pinned. That can leave one cell's modulus a fifth too high. The moduli are Voigt's averages, an upper bound. Neighbours are counted within 1.32 times the cation's usual distance to its three nearest anions, and their means are over the cations. The mean bond length averages each kind of bond's median. The formation energy is from the elements' crystals and molecules, with no correction. The electrons' responses are plain r²SCAN's. The spectrum is of independent electrons on a finer mesh, with the empty bands raised by HSE06's shift. Tauc's line is fitted where α is 30,000 to 200,000 per cm, and no gap is given where it ends well below the cells' lowest transitions. The index is at 633 nm, from ε∞ in a finite field, with that spectrum's dispersion.", "check_against_measurements": {"summary": "Against measurements on dense films and bulk glasses of oxides and oxynitrides, this method's mean error, and its root-mean-square error in a change, were: density 1% low and 5% (45 cases); Young's modulus 18% low and 21% (29 cases); index 1% high and 3% (34 cases); dielectric constant κ 3% low and 37% (76 cases); Tauc gap 13% low and 23% (31 cases, and 1 with no value). Over amorphous materials of all sorts, they were 1% high and 2% for 50 bond lengths, and 1% high and 13% for 53 coordination numbers. No formation energy or thermal conductivity was compared.", "properties": {"density": {"bar": "met", "least_change_taken_as_resolved": "12%"}, "Young's modulus": {"bar": "missed, with an error in a change of 21% (23% among films), against a bar of 11% and 64% for predicting no change", "least_change_taken_as_resolved": "26%"}, "refractive index": {"bar": "missed, with an error in a change of 4.1% among films, against a bar of 3.5% and 19% for predicting no change", "least_change_taken_as_resolved": "7%"}, "dielectric constant κ": {"bar": "missed, with an error in a change of 37% (45% among films), against a bar of 15% and 90% for predicting no change", "least_change_taken_as_resolved": "57%"}, "Tauc gap": {"bar": "missed, with an error in a change of 23%, against a bar of 9% and 39% for predicting no change", "least_change_taken_as_resolved": "26%"}, "mean bond length": {"bar": "missed, with an error in a change of 2.7% among films, against a bar of 2% and 22% for predicting no change", "least_change_taken_as_resolved": "4%"}, "mean coordination number": {"bar": "missed, with an error in a change of 13% (15% among films), against a bar of 10% and 69% for predicting no change", "least_change_taken_as_resolved": "17%"}}}, "density_g_per_cm3": {"mean": 8.957, "standard_error": 0.026, "cells": 6}, "youngs_modulus_gpa": {"mean": 160.147, "standard_error": 7.247, "cells": 6}, "refractive_index": {"mean": 2.478, "standard_error": 0.009, "cells": 4}, "static_dielectric_constant": {"mean": 27.051, "standard_error": 1.107, "cells": 4}, "tauc_gap_ev": {"mean": 3.129, "standard_error": 0.028, "cells": 4}, "mean_coordination": {"mean": 5.926, "standard_error": 0.03, "cells": 6}, "mean_bond_length_angstrom": {"mean": 2.155, "standard_error": 0.004, "cells": 6}, "formation_energy_ev_per_atom": {"mean": -2.753, "standard_error": 0.011, "cells": 6}, "neighbours": {"Hf": {"N": {"number": 3.097, "median_distance_angstrom": 2.139}, "O": {"number": 2.76, "median_distance_angstrom": 2.128}}, "N": {"Hf": {"number": 3.151, "median_distance_angstrom": 2.139}, "Y": {"number": 0.238, "median_distance_angstrom": 2.396}, "Zr": {"number": 0.657, "median_distance_angstrom": 2.176}}, "O": {"Hf": {"number": 2.49, "median_distance_angstrom": 2.128}, "Y": {"number": 0.32, "median_distance_angstrom": 2.291}, "Zr": {"number": 0.629, "median_distance_angstrom": 2.169}}, "Y": {"N": {"number": 2.562, "median_distance_angstrom": 2.396}, "O": {"number": 3.875, "median_distance_angstrom": 2.291}}, "Zr": {"N": {"number": 2.897, "median_distance_angstrom": 2.176}, "O": {"number": 3.128, "median_distance_angstrom": 2.169}}}, "spectrum": {"note": "Near and below the gap it includes the defect states that so fast a quench leaves.", "photon_energy_ev": [2.1, 2.6, 3.1, 3.6, 4.1, 4.6, 5.1, 5.6, 6.1], "epsilon_2": [0.0, 0.0, 0.034, 0.529, 1.648, 3.199, 4.241, 5.14, 5.741]}, "notes_on_the_results": {"remarks": ["HSE06's highest filled and lowest empty levels at Γ, which may be a defect's, lie 2.98, 3.29, 3.23, 3.19 eV apart in the cells. It puts the six levels on each side of the gap 0.79 eV further apart, on average, than r²SCAN does.", "Tauc's line is fitted to the cells' mean r²SCAN spectrum of independent electrons, raised by that much, where α is 30,000 to 200,000 cm⁻¹. α first reaches 10,000 cm⁻¹ at 3.40 eV and 100,000 cm⁻¹ at 4.05 eV.", "The cells' own indices are 2.498, 2.462, 2.487, 2.466, and those cells' mean density is 8.983 g/cm³."]}, "run_times": ["melt and quench on the learned potential PET-MAD-S 1.6, 6 runs (96 to 101 atoms): 3,582 to 5,004 s each on 4 vCPUs (AMD EPYC, Intel Xeon).", "r²SCAN+rVV10 relaxation in VASP, 6 runs (96 to 101 atoms): 315 to 634 s each on 16 vCPUs (AMD EPYC, Intel Xeon).", "r²SCAN response to a field in VASP, 4 runs (96 to 101 atoms): 1,114 to 1,553 s each on 16 vCPUs (AMD EPYC, Intel Xeon).", "r²SCAN+rVV10 force constants in VASP, 4 runs (96 to 101 atoms): 500 to 1,083 s each on 16 vCPUs (AMD EPYC, Intel Xeon).", "r²SCAN+rVV10 elastic constants in VASP, 6 runs (96 to 101 atoms): 912 to 1,495 s each on 16 vCPUs (AMD EPYC, Intel Xeon).", "HSE06 levels in VASP, 4 runs (96 to 101 atoms): 205 to 268 s each on 16 vCPUs (AMD EPYC, Intel Xeon).", "r²SCAN optical spectrum in VASP, 4 runs (96 to 101 atoms): 515 to 850 s each on 16 vCPUs (AMD EPYC, Intel Xeon)."]}